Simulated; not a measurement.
{"formula": "Sr4Cu2Mn3O8Se2", "space_group": "I4/mmm", "property": "magnetic ground state among collinear orders", "method": {"name": "r²SCAN", "program": "dft", "known_error": "On oxides and halides that come out as metals without a U in our tests, it told rightly whether a magnet has a net moment or is an antiferromagnet in 25 of 44, and gave moments to 32 of 38 that have no magnetic order. Its competing phases and elements may have used any of our builds. Put on one zero, their energies agreed within 0.13 meV per atom in nine of ten, but about one magnetic run in fifty ended in another state."}, "notes": ["The moments are spins alone, and a site's is that within a sphere whose radius is about 0.4 of its atom's shortest bond.", "A label such as Mn1 counts that element's sites, in the structure's order.", "The polarisation is averaged over about 0.1 eV.", "Moments that are too large can reverse the polarisation's sign, as they do in iron.", "In our tests r²SCAN made most magnetic metals' net moments too large, a few by over half. A weak moment can be several times too large, and even a large one may not be real.", "Without a U, r²SCAN can turn an insulating oxide or halide with moments into a metal."], "caution": "Some of these results are doubtful; see the notes after them.", "values": {"magnetic_order": "ferromagnetic", "kind_of_order_is_decided_in_this_method": false, "net_moment_μB_per_formula_unit": 11.19, "magnetisation_T": 0.49, "site_moments_μB": {"Mn1": 2.84, "Mn2": 3.2, "O1": 0.04, "O2": 0.11}, "spin_polarisation_at_fermi_level_percent": 56, "list_of_orders": [{"order": "spins opposed in none of the Mn1–Mn2 pairs at 3.85 Å, none of the Mn1–Mn1 pairs at 3.87 Å, none of the Mn2–Mn2 pairs at 3.87 Å and all at 10.51 Å", "energy_meV_per_magnetic_atom": -0.1}, {"order": "parallel spins", "energy_meV_per_magnetic_atom": 0}, {"order": "spins opposed in none of the Mn1–Mn2 pairs at 3.85 Å, half of the Mn1–Mn1 pairs at 3.87 Å, half of the Mn2–Mn2 pairs at 3.87 Å and half at 10.51 Å", "energy_meV_per_magnetic_atom": 4.5}, {"order": "spins opposed in all of the Mn1–Mn2 pairs at 3.85 Å, all of the Mn1–Mn1 pairs at 3.87 Å, all of the Mn2–Mn2 pairs at 3.87 Å and half at 10.51 Å", "energy_meV_per_magnetic_atom": 76}]}, "structure": {"cell": {"a": 3.869, "c": 35.697}, "sites": [["Sr", "4e", 0, 0, 0.3401], ["Sr", "4e", 0, 0, 0.4483], ["Cu", "4d", 0, 0.5, 0.25], ["Mn", "2a", 0, 0, 0], ["Mn", "4e", 0, 0, 0.1079], ["O", "4c", 0, 0.5, 0], ["O", "4e", 0, 0, 0.054], ["O", "8g", 0, 0.5, 0.116], ["Se", "4e", 0, 0, 0.2066]], "relaxed_in": "r²SCAN", "starting_structure": "a calculated one from the Open Quantum Materials Database"}, "ground_state": {"method": "r²SCAN", "program": "dft", "energy_above_hull_meV_per_atom": 16}, "notes_on_the_results": {"notes": ["By their coarse meshes of k-points, the list's energies can be several meV off.", "The magnetic order is undecided, since the lowest states are too close to rank with confidence. One of them has opposed spins and no net moment, and the values are for another. The pairs that O bridges at over 140° are Mn–O–Mn at 3.85 Å (180°) and 3.87 Å (163 to 180°).", "This is the lowest state found from 11 collinear starts. The list's distances and energies, per Mn, are from rougher runs with fewer k-points, on the structure relaxed from parallel spins. The differences below zero are too small for those runs to tell, and the lowest had no final run. The list leaves out further states, from +7.9 up.", "It isn't a half-metal: the minority spin has a gap of 0.98 eV, but the Fermi level lies 0.12 eV below it."]}}